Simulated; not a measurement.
{"formula": "Y6SeS5", "space_group": "C2/m", "property": "Bader charges", "method": {"name": "r²SCAN, with Bader's analysis of the density", "program": "our DFT code", "known_error": "In our tests on over 100 crystals, our DFT code's and VASP's mean charges of an element differed by 0.01 e in the median, and by about 0.3 e at most, in perchlorates, where our DFT code's match a calculation with all the electrons."}, "notes": ["Sites are numbered by element in the order of the structure's list, and are given only where an element's atoms differ by 0.05 e or more.", "A Bader charge is not an oxidation state: in a salt it's usually smaller, and in an alloy it also counts how the atoms share the space.", "Our own script averages the atoms' charges, and gives any maximum of the density on a bond between two like atoms of a non-metal or metalloid to those atoms.", "Electrons between the atoms, as in an electride, count as an atom's unless the density has a maximum there."], "values": {"mean_charges_e": {"Y": 1.72, "Se": -1.57, "S": -1.75}, "charges_of_unlike_sites_e": {"S1": -1.8, "S2": -1.66, "S3": -1.81}, "mean_basin_volumes_Å3": {"Y": 15.5, "Se": 30.7, "S": 27.2}}, "structure": {"cell": {"a": 6.819, "b": 11.818, "c": 6.824, "beta": 109.45}, "sites": [["Y", "4i", 0.2537, 0, 0.7367], ["Y", "8j", 0.2405, 0.3288, 0.7339], ["Se", "2a", 0, 0, 0], ["S", "2d", 0, 0.5, 0.5], ["S", "4g", 0, 0.3328, 0], ["S", "4h", 0, 0.1628, 0.5]], "relaxed_in": "r²SCAN", "starting_structure": "a calculated one from the Alexandria database"}, "ground_state": {"method": "r²SCAN", "program": "our DFT code", "energy_above_hull_meV_per_atom": 8, "magnetic_order": "none"}, "run_times": {"this_property": ["Our DFT code, r²SCAN single point with Bader charges (12 atoms, 360 k-points): 15 s on 16 vCPUs (AMD EPYC)."]}}